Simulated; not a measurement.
{"formula": "LaBS3", "space_group": "C2/m", "property": "relaxed structure and formation energy", "method": {"name": "r²SCAN", "program": "dft", "known_error": "On compounds other than oxides and halides in our tests, it missed measured formation enthalpies by 0.06 eV per atom and volumes by 1.6% on average. Its competing phases and elements may have used any of our builds. Put on one zero, their energies agreed within 0.13 meV per atom in nine of ten, but about one magnetic run in fifty ended in another state."}, "notes": ["A learned potential took the relaxation's first steps, and DFT finished it. No distortion of lower symmetry was looked for, except any that an order of spins or orbitals brings, so the crystal may be unstable against one.", "The hull is built from a list of measured and predicted phases of these elements, in the same method. Most of those were relaxed by a learned potential and then loosely by DFT, which in a few left the potential's cell as it was.", "A label such as S1 counts that element's sites, in the structure's order.", "The gap in r²SCAN is typically 20 to 30% too narrow, by our tests."], "structure": {"cell": {"a": 10.349, "b": 8.309, "c": 4.576, "beta": 91.94}, "sites": [["La", "4i", 0.2012, 0, 0.7372], ["B", "4g", 0, 0.3394, 0], ["S", "4i", 0.4025, 0, 0.2108], ["S", "8j", 0.1187, 0.2101, 0.2243]], "relaxed_in": "r²SCAN", "before_relaxation": {"source": "a calculated one from the Alexandria database", "space_group": "C2/m", "cell": {"a": 10.406, "b": 8.303, "c": 4.573, "beta": 92.15}, "sites": [["La", "4i", 0.2029, 0, 0.7359], ["B", "4g", 0, 0.3389, 0], ["S", "4i", 0.4035, 0, 0.2109], ["S", "8j", 0.1197, 0.2099, 0.2236]]}}, "values": {"formation_energy_eV_per_atom": -1.455, "energy_above_hull_meV_per_atom": 101, "cohesive_energy_eV_per_atom": 5.25, "band_gap_eV": 2.28, "gap_is_direct": false, "least_direct_gap_eV": 2.31, "density_g_per_cm3": 4.15, "volume_Å3_per_atom": 19.66, "magnetic_order": "none", "dimensions_of_bonding": 3, "is_polar": false, "nearest_neighbours_Å": {"B–S": 1.91, "La–S": 2.96}, "neighbours": {"La": "10 S (8 at 2.96 to 3.24 and 2 at 3.75 Å) [1 more S at 4.10 Å]", "B": "4 S (2 at 1.91 and 2 at 1.95 Å)", "S1": "2 B at 1.95 Å (86° apart) and 2 La at 2.96 and 3.24 Å", "S2": "1 B at 1.91 Å and 4 La (3 at 2.98 to 3.05 and 1 at 3.75 Å)"}, "shortest_distances_of_other_pairs_Å": {"La–B": 3.54}, "lowest_mixture_of_other_formulas": [{"formula": "B2S3", "space_group": "Cm", "share_of_atoms": 0.5, "formation_energy_eV_per_atom": -0.5, "structure_is_from": "our own calculations"}, {"formula": "La2S3", "space_group": "Pnma", "share_of_atoms": 0.5, "formation_energy_eV_per_atom": -2.517, "structure_is_from": "the Materials Project"}], "energy_above_that_mixture_meV_per_atom": 53}, "measured": ["Measured on LaBS3 (Pna21): band gap 2.9 eV (powder, diffuse reflectance)."], "notes_on_the_results": {"notes": ["Through its 10 S, La shares faces with 4 La, edges with 4 La and 4 B, and corners with 4 La and 4 B. Through its 4 S, B shares edges with 4 La and 1 B, and corners with 4 La.", "The formation energy is relative to double hcp La, α-rhombohedral B and orthorhombic S₈.", "The crystal lies 101 meV per atom above another structure of this formula, one built by analogy with a form of PrBS₃, in space group Pna2_1. That structure has a formation energy of −1.556 eV per atom and 21.3 Å³ per atom, and is listed with 20 atoms in its primitive cell. On its own mesh of k-points, that structure's gap is 2.8 eV in r²SCAN.", "No moments survive from a start with parallel spins.", "The band gap is indirect, from a point near k = (0.25, 0, 0.12) to a point near k = (0.27, 0.21, 0.04). At their nearest, the two edges' k-points lie 0.19 Å⁻¹ apart. The least direct gap lies at Γ. Here k is in the reciprocal axes of the conventional cell."]}, "run_times": {"relaxation_and_ground_state": ["The learned potential PET-MAD, first guess at the structure, which DFT may not use (10 atoms): 15 s on 4 vCPUs (Intel Xeon).", "r²SCAN single point, 2 runs (10 atoms): 9 s (192 k-points) and 15 s (54 k-points, spin-polarised) on 4 vCPUs.", "r²SCAN relaxation (10 atoms, 54 k-points, 7 steps): 10 s on 4 vCPUs (AMD EPYC).", "r²SCAN single point with band energies (10 atoms, 54 k-points, bands at 104 k-points): 8 s on 16 vCPUs (Intel Xeon).", "r²SCAN single point with band energies, 2 runs (10 atoms, 54 k-points): 5 s (bands at 15 k-points) and 8 s (bands at 39 k-points) on 4 vCPUs (AMD EPYC).", "Together these used 6.3 vCPU-minutes."]}}